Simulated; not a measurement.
{"formula": "CuAuSe4", "space_group": "P2_1/m", "property": "electronic permittivity and Born charges", "method": {"name": "HSE06 perturbation theory, with the ions held, on the structure from r²SCAN", "program": "dft", "known_error": "In our tests of HSE06 on 19 crystals without moments, the electronic permittivity was typically 2% from the measured one, and at worst 35% too low."}, "notes": ["Those differ slightly, which adds to the error of any difference between the runs, and can by itself fail a check.", "The structure's stability wasn't tested in HSE06.", "The values leave out spin–orbit coupling.", "The remaining notes are on the crystal's structure and ground state.", "r²SCAN puts Cu's and Ag's filled d levels too high, so such a compound's gap is typically 0.6 to 1.1 eV too narrow, and can close."], "caution": "Some of these results are doubtful; see the notes after them.", "values": {"electronic_permittivity": null, "refractive_index": null, "principal_refractive_indices": null, "birefringence": null, "reflectance_below_the_gap": null, "electronic_polarisability_Å3_per_formula_unit": null, "electronic_permittivity_tensor": null, "born_charges_e": null}, "structure": {"cell": {"a": 4.488, "b": 7.453, "c": 8.124, "beta": 93.62}, "sites": [["Cu", "2e", 0.4605, 0.25, 0.3385], ["Au", "2a", 0, 0, 0], ["Se", "2e", 0.5676, 0.25, 0.632], ["Se", "2e", 0.6541, 0.25, 0.0675], ["Se", "4f", 0.1038, 0.4995, 0.3054]], "relaxed_in": "r²SCAN", "starting_structure": "a measured one from the Crystallography Open Database"}, "ground_state": {"method": "r²SCAN", "program": "dft", "energy_above_hull_meV_per_atom": 0, "magnetic_order": "none"}, "notes_on_the_results": {"notes": ["The numbers that follow are only as calculated, and are too unsure to count as results. The response to a field didn't converge with the k-points of our usual mesh, and no finer one was run.", "Electronic permittivity ε∞, with the ions held: 13.97 along b, and from 9.02 to 13.94 in the plane of a and c, with a mean of 12.31. Well below the gap and above the vibrations, the mean gives a refractive index of 3.508, and the birefringence is 0.733.", "Born charges in e, as means over directions: Cu +0.73 (principal values +0.32, +0.75 and +1.14), Au +0.53 (principal values −0.03, +0.13 and +1.48), Se1 +0.15 (principal values −0.22, +0.29 and +0.38), Se2 −0.81 (principal values −1.99, −0.73 and +0.28), Se3 −0.30 (principal values −1.21, −0.82 and +1.13).", "Where the gap without exact exchange is narrow or closed, as it is here, HSE06's electronic permittivity can be far off."]}, "run_times": {"this_property": ["HSE06 single point (12 atoms, 45 k-points): 38 s on 16 vCPUs (AMD EPYC).", "HSE06 DFPT permittivity and Born charges with their ground state (12 atoms, 45 k-points): 23 min on 32 vCPUs (AMD EPYC).", "r²SCAN DFPT permittivity and Born charges with their ground state (12 atoms, 45 k-points): 3.5 min on 16 vCPUs (AMD EPYC).", "r²SCAN DFPT permittivity and Born charges with their ground state (12 atoms, 160 k-points, further k-points of its own for the field's response): 3.2 min on 16 vCPUs (AMD EPYC).", "Together these used 14 vCPU-hours."]}}